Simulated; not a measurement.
{"material": "LaSe on c-BN(001)", "family": "contacts to nitride semiconductors", "design": {"semiconductor": "c-BN", "face": "(001)", "contact": "LaSe"}, "name": "LaSe on c-BN(001)", "semiconductor": "c-BN", "semiconductor_face": "(001)", "contact": "LaSe", "contact_structure": "relaxed from COD 1539378", "contact_space_group": "Fm-3m", "spin": "none, so any magnetic order is left out", "terminating_element": null, "segregated_element": null, "method": "Periodic cells of alternating semiconductor and contact, each with two interfaces and its own orientation of the contact, which takes the strain. The learned potential PET-MAD chose each cell's endings and arrangement. Our DFT code then relaxed all but the semiconductor's middle in r²SCAN (PAW, 480 eV). A barrier joins r²SCAN's Fermi level to the bulk's HSE06 band edges through the electrostatic potential in that middle, with spin–orbit coupling in the valence edge. It and the interface energy are means of the cell's two interfaces. The interface energy is against the bulk semiconductor and the strained contact, whose strain energy is the learned potential's, at the chemical potentials given, which are in the middle of any range that is left free, and against the pure element for any added atoms. That with no reservoir has each cell at the potentials that favour it least, of those that the two crystals allow. A relaxation has settled once its forces are under 0.12 eV/Å and the next step promises under 0.03 eV, or once they are under 0.35 eV/Å and two steps have gained under 0.03 eV.", "check_against_measurements": {"summary": "This method failed its comparison with measurements on such contacts. Against published electron barriers of 13 contacts on GaN and AlN, it was 1.16 eV off (root mean square), though studies of n-type and p-type layers differ by more than that among themselves. Within one study, the difference between two contacts was 1.00 eV off, which is worse than the 0.42 eV of predicting none. AlGaN₂, BN, most compounds and interface energies are unchecked. That comparison came before the search was made to favour stoichiometric faces, and a rerun of most of its cases was still worse than predicting none. The calculated gaps of GaN and AlN are 3.15 and 5.61 eV, against a measured 3.43 (Liu et al., MRS Proceedings) and 6.02 (Physical Review B 82, 075208, 2010). So these values are this method's, and aren't known to be a real contact's.", "properties": {}}, "notes": ["with one cell, the barrier is that of the arrangement found, and another search could give a different one", "every interface is clean and at 0 K; the search lets the outer 3 to 4 Å of each crystal mix, which for a reactive metal can take up most or all of the contact, as that may be only 11 Å thick", "the search is short and can miss the lowest arrangement, and the barriers have no image lowering or band bending", "the k-mesh is shifted to leave out the zone's centre, so states at a band's very edge aren't sampled; a negative barrier means that the Fermi level lies in the band, and its size is rough", "VASP supplied the band edges' small steps from the k-mesh to the true extrema, and the spin–orbit shift", "in choosing the cells, any more or less N than a stoichiometric face has was priced at whichever end of the semiconductor's range of chemical potentials favours it least"], "caution": "Some of these results are doubtful; see the notes after them.", "electron_barrier_eV": 3.43, "hole_barrier_eV": 2.35, "hse06_band_gap_eV": 5.78, "interface_energy_J_per_m2": 3.13, "interface_energy_with_no_reservoir_J_per_m2": 3.45, "values_are": "means over the cells", "cells_without_a_result": 0, "barrier_standard_error_eV": 0.45, "barrier_standard_error_is": "from the difference between a cell's two interfaces", "chemical_potentials_against_the_elements_eV": {"B": -1.32, "N": -1.32, "La": -2.26, "Se": -2.26}, "cells": [{"contact_face": "(100)", "contact_strains_percent": [-6.5, -6.5], "area_angstrom2": 32.6, "formula": "B43La10N44Se10", "electron_barrier_eV": 3.43, "hole_barrier_eV": 2.35, "interface_energy_J_per_m2": 3.13, "rough_electron_barriers_at_the_semiconductors_upper_and_lower_faces_from_the_field_in_its_middle_eV": [2.98, 3.88], "k_mesh": [6, 6, 1], "largest_force_eV_per_angstrom": 0.412, "relaxation_settled": false, "thickest_mixed_layer_angstrom": 0.0, "contact_atoms": 20, "contact_atoms_over_3.6_angstrom_from_the_semiconductors": 12, "structure_from_the_learned_potential": {"lattice_angstrom": [[2.555, 5.11, 0.0], [-5.11, 2.555, 0.0], [3.323, 1.288, 34.125]], "species": ["Se", "Se", "La", "N", "La", "B", "B", "B", "N", "N", "N", "N", "N", "B", "B", "B", "B", "B", "N", "N", "N", "N", "N", "B", "B", "B", "B", "B", "N", "N", "N", "N", "N", "B", "B", "B", "B", "B", "N", "N", "N", "N", "N", "B", "B", "B", "B", "B", "N", "N", "N", "N", "N", "B", "B", "B", "B", "B", "N", "N", "N", "N", "N", "B", "B", "B", "B", "B", "N", "N", "N", "N", "N", "B", "B", "B", "B", "B", "N", "N", "N", "N", "N", "B", "B", "B", "B", "B", "N", "N", "N", "La", "La", "Se", "Se", "La", "La", "Se", "Se", "La", "La", "Se", "Se", "La", "La", "Se", "Se"], "cartesian_positions_angstrom": [[-4.696, 2.791, -11.038], [-1.294, 3.932, -9.998], [0.378, 6.276, -9.845], [1.372, 5.132, -8.067], [-3.827, 5.105, -8.029], [-5.026, 2.551, -7.112], [0.33, 5.129, -7.04], [-3.005, 2.543, -7.007], [-0.028, 6.389, -6.356], [0.008, 3.92, -6.336], [-2.586, 3.722, -6.328], [0.027, 1.252, -6.271], [-2.553, 6.407, -6.274], [-1.278, 3.822, -5.479], [-1.222, 1.317, -5.416], [1.299, 3.831, -5.406], [-3.857, 3.827, -5.392], [-1.333, 6.335, -5.39], [-1.272, 2.561, -4.519], [-1.288, 5.086, -4.507], [1.281, 2.548, -4.498], [1.276, 5.121, -4.504], [-3.832, 2.537, -4.482], [0.002, 5.107, -3.612], [-2.554, 2.557, -3.606], [-2.555, 5.11, -3.606], [-0.003, -0.001, -3.602], [0.001, 2.557, -3.61], [0.0, 6.387, -2.71], [-2.555, 3.832, -2.71], [-2.555, 6.387, -2.71], [0.0, 1.278, -2.71], [0.0, 3.832, -2.71], [1.278, 3.832, -1.807], [-1.278, 1.278, -1.807], [-1.278, 3.832, -1.807], [-1.278, 6.387, -1.807], [-3.832, 3.832, -1.807], [1.278, 5.11, -0.903], [-1.278, 2.555, -0.903], [-1.278, 5.11, -0.903], [-3.832, 2.555, -0.903], [-3.832, 5.11, -0.903], [-2.555, 5.11, 0.0], [0.0, 0.0, 0.0], [0.0, 2.555, 0.0], [0.0, 5.11, 0.0], [-2.555, 2.555, 0.0], [-2.555, 6.387, 0.903], [0.0, 1.278, 0.903], [0.0, 3.832, 0.903], [0.0, 6.387, 0.903], [-2.555, 3.832, 0.903], [-1.278, 3.832, 1.807], [-1.278, 6.387, 1.807], [-3.832, 3.832, 1.807], [1.278, 3.832, 1.807], [-1.278, 1.278, 1.807], [-1.278, 5.11, 2.71], [-3.832, 2.555, 2.71], [-3.832, 5.11, 2.71], [1.278, 5.11, 2.71], [-1.278, 2.555, 2.71], [-0.001, 2.561, 3.6], [-0.003, 5.101, 3.592], [-2.549, 2.573, 3.595], [-2.552, 5.112, 3.607], [0.001, -0.006, 3.589], [0.01, 6.388, 4.51], [0.018, 1.268, 4.511], [-2.544, 6.399, 4.521], [-2.536, 3.831, 4.525], [0.005, 3.841, 4.524], [-1.254, 1.242, 5.367], [-1.278, 6.424, 5.38], [-3.799, 3.813, 5.382], [1.271, 3.854, 5.391], [-1.265, 3.836, 5.415], [-3.835, 5.107, 6.296], [-3.82, 2.572, 6.328], [1.267, 5.113, 6.346], [-1.246, 2.574, 6.365], [-1.313, 5.085, 6.395], [-2.544, 2.289, 7.071], [0.057, 2.233, 7.105], [-0.012, 5.398, 7.092], [-2.618, 5.411, 7.132], [2.528, 5.106, 7.38], [-2.545, 1.3, 8.092], [0.188, 1.294, 8.168], [-2.754, 6.342, 8.185], [0.252, 2.732, 10.0], [-1.229, 6.668, 10.068], [-2.341, 4.04, 10.991], [1.367, 5.388, 11.161], [-2.403, 4.085, 14.084], [1.429, 5.365, 14.172], [0.155, 2.809, 14.029], [-1.129, 6.644, 14.02], [-1.128, 6.648, 17.141], [0.164, 2.8, 17.152], [1.42, 5.366, 17.409], [-2.387, 4.086, 17.176], [-2.326, 4.08, 20.266], [1.217, 5.402, 21.204], [0.214, 2.719, 20.282], [-1.276, 6.755, 20.229]]}, "structure_relaxed_in_r2scan": {"lattice_angstrom": [[2.555, 5.11, 0.0], [-5.11, 2.555, 0.0], [3.792, 1.342, 34.463]], "species": ["Se", "Se", "La", "N", "La", "B", "B", "B", "N", "N", "N", "N", "N", "B", "B", "B", "B", "B", "N", "N", "N", "N", "N", "B", "B", "B", "B", "B", "N", "N", "N", "N", "N", "B", "B", "B", "B", "B", "N", "N", "N", "N", "N", "B", "B", "B", "B", "B", "N", "N", "N", "N", "N", "B", "B", "B", "B", "B", "N", "N", "N", "N", "N", "B", "B", "B", "B", "B", "N", "N", "N", "N", "N", "B", "B", "B", "B", "B", "N", "N", "N", "N", "N", "B", "B", "B", "B", "B", "N", "N", "N", "La", "La", "Se", "Se", "La", "La", "Se", "Se", "La", "La", "Se", "Se", "La", "La", "Se", "Se"], "cartesian_positions_angstrom": [[-4.8, 2.991, -11.114], [-1.314, 4.008, -9.992], [0.216, 6.418, -9.801], [1.308, 5.152, -8.083], [-3.848, 5.046, -8.04], [-5.225, 2.551, -7.085], [0.282, 5.119, -7.038], [-2.822, 2.548, -7.095], [-0.014, 6.391, -6.353], [-0.007, 3.906, -6.348], [-2.568, 3.725, -6.346], [0.022, 1.24, -6.306], [-2.553, 6.404, -6.327], [-1.281, 3.82, -5.482], [-1.226, 1.309, -5.414], [1.284, 3.833, -5.432], [-3.841, 3.82, -5.413], [-1.325, 6.364, -5.418], [-1.267, 2.558, -4.525], [-1.293, 5.093, -4.537], [1.284, 2.562, -4.523], [1.277, 5.117, -4.506], [-3.835, 2.538, -4.499], [-0.005, 5.113, -3.624], [-2.556, 2.553, -3.618], [-2.555, 5.106, -3.619], [-0.001, 0.001, -3.606], [0.005, 2.557, -3.62], [0.0, 6.387, -2.71], [-2.555, 3.832, -2.71], [-2.555, 6.387, -2.71], [0.0, 1.278, -2.71], [0.0, 3.832, -2.71], [1.278, 3.832, -1.807], [-1.278, 1.278, -1.807], [-1.278, 3.832, -1.807], [-1.278, 6.387, -1.807], [-3.832, 3.832, -1.807], [1.278, 5.11, -0.903], [-1.278, 2.555, -0.903], [-1.278, 5.11, -0.903], [-3.832, 2.555, -0.903], [-3.832, 5.11, -0.903], [-2.555, 5.11, 0.0], [0.0, 0.0, 0.0], [0.0, 2.555, 0.0], [0.0, 5.11, 0.0], [-2.555, 2.555, 0.0], [-2.555, 6.387, 0.903], [0.0, 1.278, 0.903], [0.0, 3.832, 0.903], [0.0, 6.387, 0.903], [-2.555, 3.832, 0.903], [-1.278, 3.832, 1.807], [-1.278, 6.387, 1.807], [-3.832, 3.832, 1.807], [1.278, 3.832, 1.807], [-1.278, 1.278, 1.807], [-1.278, 5.11, 2.71], [-3.832, 2.555, 2.71], [-3.832, 5.11, 2.71], [1.278, 5.11, 2.71], [-1.278, 2.555, 2.71], [-0.001, 2.553, 3.618], [-0.004, 5.098, 3.612], [-2.554, 2.554, 3.608], [-2.555, 5.108, 3.61], [0.003, 0.0, 3.603], [-0.006, 6.379, 4.513], [0.014, 1.27, 4.522], [-2.562, 6.396, 4.512], [-2.55, 3.826, 4.518], [-0.013, 3.831, 4.533], [-1.266, 1.244, 5.406], [-1.292, 6.398, 5.399], [-3.807, 3.822, 5.428], [1.269, 3.858, 5.417], [-1.3, 3.816, 5.445], [-3.822, 5.12, 6.299], [-3.811, 2.548, 6.341], [1.27, 5.118, 6.331], [-1.269, 2.536, 6.344], [-1.321, 5.09, 6.357], [-2.54, 2.215, 7.092], [0.045, 2.461, 7.204], [-0.004, 5.15, 7.221], [-2.605, 5.43, 7.13], [2.541, 5.161, 7.373], [-2.543, 1.242, 8.117], [0.228, 1.34, 8.182], [-2.724, 6.373, 8.178], [0.37, 3.138, 9.75], [-1.184, 7.067, 9.937], [-2.257, 4.437, 11.111], [1.423, 5.795, 11.26], [-2.275, 4.427, 14.094], [1.534, 5.713, 14.126], [0.273, 3.149, 14.27], [-1.028, 6.996, 14.287], [-1.014, 6.994, 17.378], [0.307, 3.129, 17.359], [1.547, 5.704, 17.258], [-2.23, 4.413, 17.427], [-2.232, 4.402, 20.53], [1.308, 5.688, 21.761], [0.296, 3.047, 20.397], [-1.171, 7.068, 20.537]]}}], "notes_on_the_results": {"notes": ["the relaxation of cell 1 stopped before it had settled, so those values aren't a fully relaxed interface's", "the search could add or remove atoms at the chemical potentials given, as if from a reservoir, and the interface energy includes what that gained; had the two crystals been their only source, with pure elements left over, the same cells would give 3.45 J/m², or less if those elements reacted in turn"]}, "run_times": ["structure search with the learned potential PET-MAD (107 atoms): 805 s on 16 vCPUs (AMD EPYC).", "r²SCAN relaxation in our DFT code (107 atoms): 300 s on 16 vCPUs (AMD EPYC).", "r²SCAN single point in our DFT code (107 atoms): 343 s on 16 vCPUs (AMD EPYC)."]}